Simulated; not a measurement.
{"formula": "CsMgZnCl5", "space_group": "C2/c", "property": "refractive index and optical absorption", "method": {"name": "r²SCAN+rVV10 by independent particles, moved to HSE06's gap, without excitons, local fields, phonons or spin–orbit coupling", "program": "dft", "known_error": "In our tests on 54 crystals with direct gaps over 1.2 eV, it missed the refractive index measured below the gap by 3% on average, while Abbe numbers were about a quarter too high, and absorption near the edge was often only half the measured."}, "notes": ["The onsets rest on HSE06's gap, which is too narrow in such halides, and leave out excitons, which lower a real edge and so take back part of that error. In our tests on five, that gap lay from 1.5 eV under the measured edge of absorption to 0.3 above it.", "The remaining notes are on the crystal's structure and ground state.", "The gap of a halide in r²SCAN+rVV10 is typically 25 to 35% too narrow, by our tests."], "values": {"refractive_index_at_long_wavelengths": 1.68, "electronic_permittivity": 2.84, "refractive_index_at_589_nm": 1.71, "refractive_index_at_589_nm_by_polarisation": {"at 24° from a": 1.69, "along b": 1.71, "at 45° from c": 1.72}, "birefringence_at_long_wavelengths": 0.021, "birefringence_at_589_nm": 0.024, "abbe_number": 46, "onset_of_direct_absorption_at_1_per_μm_eV": 5.9, "onset_above_band_gap_eV": 0.06, "onset_of_direct_absorption_at_10_per_μm_eV": 6.59, "direct_absorption_at_589_nm_per_μm": 0, "efficiency_of_an_ideal_solar_cell_0.5_μm_thick_by_direct_absorption_percent": 0.0}, "structure": {"cell": {"a": 8.82, "b": 11.745, "c": 9.09, "beta": 111.57}, "sites": [["Cs", "4e", 0, 0.3488, 0.25], ["Mg", "4a", 0, 0, 0], ["Zn", "4e", 0, 0.6944, 0.25], ["Cl", "4e", 0, 0.0624, 0.25], ["Cl", "8f", 0.1026, 0.196, 0.6027], ["Cl", "8f", 0.1965, 0.4131, 0.933]], "relaxed_in": "r²SCAN+rVV10", "starting_structure": "a calculated one from the Alexandria database"}, "ground_state": {"method": "r²SCAN+rVV10", "program": "dft", "energy_above_hull_meV_per_atom": 46, "magnetic_order": "none"}, "notes_on_the_results": {"notes": ["Every transition is moved up by 0.82 eV, which makes the least direct gap 5.85 eV, as in HSE06. That is also its band gap.", "The transition across r²SCAN+rVV10's least direct gap, at Γ, is allowed: its Kane energy 2|p|²/m is 2.42 eV, as a mean over polarisations. That is summed over the 2 transitions within about 0.03 eV of the lowest. Another strong transition lies only 0.06 eV higher, and isn't counted.", "Some polarisation reaches 1 per μm at 5.86 eV, and at 6.03 eV all of them do, a spread of 0.17 eV. The first polarisation lies at 38° from a and the last at 17° from c, 90° apart.", "Up to 13 eV, the mean ε₂, smoothed by 0.1 eV, has peaks of 1.8 at 7.3 eV and 4.5 at 10.8 eV."]}, "run_times": {"this_property": ["HSE06 single point with band energies (16 atoms, 18 k-points, bands at 5 k-points): 24 s on 16 vCPUs (Intel Xeon).", "r²SCAN+rVV10 single point with independent-particle optics (16 atoms, 45 k-points, 145 bands, k·p interpolation between the k-points): 35 s on 4 vCPUs (AMD EPYC).", "r²SCAN+rVV10 single point with independent-particle optics (16 atoms, 45 k-points, 1 k-point for the optics, 44 empty bands): 21 s on 4 vCPUs (AMD EPYC).", "Together these used 10 vCPU-minutes."]}}